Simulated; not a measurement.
{"formula": "Ac2AgO4", "space_group": "I4/mmm", "property": "plasma frequency and Fermi velocity", "method": {"name": "r²SCAN", "program": "The DFT code and BoltzTraP2 26.3.1", "known_error": "In our tests on 28 metals, its plasma frequencies missed the measured ones by 13% in the median and were mostly too high, most of all in the magnets Fe and FeSn, at 1.7 and 2.6 times the measured."}, "notes": ["BoltzTraP2 interpolated the bands from 525 irreducible k-points. The sums over the Fermi surface are at 300 K, without spin–orbit coupling. The plasma frequency is Drude's, unscreened. All electrons are taken to have one mean free path λ, which isn't calculated. Correlations that make electrons heavier are left out."], "caution": "Some of these results are doubtful; see the notes after them.", "structure": {"cell": {"a": 4.24, "c": 12.938}, "sites": [["Ag", "2a", 0, 0, 0], ["Ac", "4e", 0, 0, 0.3506], ["O", "4c", 0, 0.5, 0], ["O", "4d", 0, 0.5, 0.25]], "relaxed_in": "r²SCAN", "starting_structure": "a calculated one from the Alexandria database"}, "values": {"plasma_frequency_eV": 3.2, "rms_fermi_velocity_1e5_m_per_s": 8.82, "resistivity_times_mean_free_path_1e-16_ohm_m2": 42.1, "lowest_plasma_frequency_eV": 0.07, "highest_plasma_frequency_eV": 3.92, "resistivity_times_mean_free_path_along_best_axis_1e-16_ohm_m2": 28.1, "resistivity_times_mean_free_path_along_worst_axis_1e-16_ohm_m2": null}, "ground_state": {"method": "r²SCAN", "program": "dft", "energy_above_hull_meV_per_atom": 0, "magnetic_order": "none"}, "notes_on_the_results": {"notes": ["The plasma frequency is 3.92 eV in the ab plane and 0.07 along c, with a root mean square of 3.20. On their own k-mesh, these sums have 0.084 states per eV and atom at the Fermi level.", "The resistivity times λ is 28.1 × 10⁻¹⁶ Ω m² in the ab plane and 85000 along c, with a harmonic mean of 42.1. A product of over 999 isn't given as a value, since it is only rough, and the k-mesh's noise can make it far too low.", "A plasma frequency under 0.2 eV may be mostly the k-mesh's noise.", "The remaining notes are on the crystal's structure and ground state.", "By the formula's charges, there are holes on its Ag or its anions, which r²SCAN may spread too far. So the real crystal may have moments or a gap, as most other salts with such holes do in our calculations."]}, "run_times": {"this_property": ["r²SCAN single point with band energies, 2 runs (7 atoms, 400 k-points): 18 s (bands at 87 k-points) and 26 s (bands at 180 k-points) on 4 vCPUs (Intel Xeon).", "r²SCAN single point with band energies, 3 runs (7 atoms, 400 k-points): from 6 s (bands at 320 k-points) to 14 s (bands at 525 k-points) on 16 vCPUs (Intel Xeon), summing to 34 s.", "BoltzTraP2, band interpolation and Boltzmann transport, 3 runs (7 atoms, 1 band): from 3 s (180 irreducible k-points) to 5 s (525 irreducible k-points) on 4 vCPUs (Intel Xeon), summing to 12 s.", "Together these used 13 vCPU-minutes."]}}